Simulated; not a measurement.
{"formula": "LaNi2Al3", "space_group": "Cmcm", "property": "surface energy and work function", "of": {"face": "(1 1 0)", "termination": "Al, with La at 0.78 Å beneath it as cut"}, "method": {"name": "r²SCAN on a slab", "program": "dft", "known_error": "In our r²SCAN tests, work functions were 0.2 eV too low on average and up to 0.7 (37 faces of 16 crystals), and five elements' mean surface energies within 21% of measurement; compounds' are untested."}, "notes": ["The slab has no spin, so any moment that Ni would take up at the face is left out.", "The surface stress is rough: in our test on one face of a metal, it went from 0.8 to 1.9 N/m with the mesh and the thickness.", "The slab is bare and stoichiometric. A learned potential (PET-OMat) chose its cut and starting positions, from which r²SCAN relaxed it. A reconstruction may have been missed, and no other thickness was tried."], "caution": "The crystal's structure or ground state is in some doubt; see the notes after the results.", "values": {"surface_energy_J_per_m2": 1.61, "work_function_eV": 3.3, "tensile_surface_stress_averaged_over_directions_N_per_m": 1.6, "outer_atoms_move_out_from_slab_middle_A": {"Al": -0.09}}, "structure": {"cell": {"a": 10.213, "b": 7.765, "c": 5.098}, "sites": [["La", "4c", 0, 0.1499, 0.25], ["Ni", "8e", 0.3014, 0, 0], ["Al", "4c", 0, 0.5623, 0.25], ["Al", "8g", 0.1993, 0.7772, 0.25]], "relaxed_in": "r²SCAN", "starting_structure": "a measured one from the Crystallography Open Database", "slab": {"atoms": 24, "thickness_A": 12.4, "surface_cell": {"a": 5.1, "b": 6.41, "gamma": 90.0}}}, "ground_state": {"method": "r²SCAN", "program": "dft", "energy_above_hull_meV_per_atom": 0, "magnetic_order": "none"}, "notes_on_the_results": {"notes": ["The cut breaks 18.3 La–Al (3.23 to 3.54 Å), 12.2 La–Ni (3.53 Å), 12.2 Ni–Al (2.39 Å), 6.1 Al–Al (2.78 Å) and 6.1 La–La (3.45 Å) bonds per nm², for the two new faces together.", "Another cut of this face gives 1.55 J/m², as the mean of its two sides.", "Another cut of this face gives 1.56 J/m², as the mean of its two sides.", "The remaining notes are on the crystal's structure and ground state.", "Learned potentials relaxed some other structures of this formula and put them higher, and DFT didn't calculate them, so one may still be lower."]}, "run_times": {"this_property": ["The learned potential PET-OMat, first guess at the structure, which DFT may not use (12 atoms): 8 s on 4 vCPUs (AMD EPYC).", "The learned potential PET-OMat, screening and relaxations of candidate slabs, 3 runs (at most 112 atoms): from 76 s (1 face) to 5.3 min (14 faces) on 16 vCPUs (AMD EPYC), summing to 8.0 min.", "r²SCAN relaxation in a fixed cell, 6 runs (cell with vacuum, 5 steps): from 28 s (24 atoms, 48 k-points) to 82 s (48 atoms, 24 k-points) on 16 vCPUs (AMD EPYC), summing to 4.9 min.", "r²SCAN single point, 10 runs: from 20 s (24 atoms, 99 k-points, cell with vacuum) to 92 s (48 atoms, 55 k-points, cell with vacuum) on 16 vCPUs (AMD EPYC), summing to 6.4 min.", "Together these used 5.1 vCPU-hours.", "These runs were for 6 cuts of its faces together."]}}